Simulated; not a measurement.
{"material": "amorphous La₅₇Zr₄₃ oxynitride with 40% N", "family": "amorphous high-κ oxides", "design": {"base": "La", "second": "Zr", "second_percent": 43, "third": null, "third_percent": 0, "fourth": null, "fourth_percent": 0, "nitrogen": 40}, "nominal_atomic_percent": {"La": 23.46, "N": 23.53, "O": 35.3, "Zr": 17.7}, "method": "One cell of this glass, which learned potentials quenched from the melt and DFT then relaxed. One cell's values scatter about the glass's. Springs kept the hot anions from pairing. So fast a quench leaves more disorder than a real glass has, and the composition may really crystallise or unmix. VASP then calculated the cells in r²SCAN+rVV10 at one k-point, without spin. A cell counts as relaxed if no force is over 0.15 eV/Å. A learned potential proposes how the ions follow a strain or a field, and directions in which it slides are pinned. That can leave one cell's modulus a fifth too high. The moduli are Voigt's averages, an upper bound. Neighbours are counted within 1.32 times the cation's usual distance to its three nearest anions, and their means are over the cations. The mean bond length averages each kind of bond's median. The formation energy is from the elements' crystals and molecules, whose runs had their own cutoff and k-meshes, with no correction. The electrons' responses are plain r²SCAN's. The spectrum is of independent electrons on a finer mesh, with the empty bands raised by HSE06's shift. Tauc's line is fitted where α is 30,000 to 200,000 per cm, and no gap is given where it ends well below the cells' lowest transitions. The index is at 633 nm, from ε∞ in a finite field, with that spectrum's dispersion.", "check_against_measurements": {"summary": "Against measurements on dense films and bulk glasses of oxides and oxynitrides, this method's mean error, and its root-mean-square error in a change, were: density 1% low and 5% (45 cases); Young's modulus 18% low and 21% (29 cases); index 1% high and 3% (34 cases); dielectric constant κ 3% low and 37% (76 cases); Tauc gap 13% low and 23% (31 cases, and 1 with no value). Over amorphous materials of all sorts, they were 1% high and 2% for 50 bond lengths, and 1% high and 13% for 53 coordination numbers. No formation energy or thermal conductivity was compared.", "properties": {"density": {"bar": "met", "least_change_taken_as_resolved": "12%"}, "Young's modulus": {"bar": "missed, with an error in a change of 21% (23% among films), against a bar of 11% and 64% for predicting no change", "least_change_taken_as_resolved": "26%"}, "refractive index": {"bar": "missed, with an error in a change of 4.1% among films, against a bar of 3.5% and 19% for predicting no change", "least_change_taken_as_resolved": "7%"}, "dielectric constant κ": {"bar": "missed, with an error in a change of 37% (45% among films), against a bar of 15% and 90% for predicting no change", "least_change_taken_as_resolved": "57%"}, "Tauc gap": {"bar": "missed, with an error in a change of 23%, against a bar of 9% and 39% for predicting no change", "least_change_taken_as_resolved": "26%"}, "mean bond length": {"bar": "missed, with an error in a change of 2.7% among films, against a bar of 2% and 22% for predicting no change", "least_change_taken_as_resolved": "4%"}, "mean coordination number": {"bar": "missed, with an error in a change of 13% (15% among films), against a bar of 10% and 69% for predicting no change", "least_change_taken_as_resolved": "17%"}}}, "known_limit": "In the comparison with measurements, five of nine films with much La or Zr had a calculated κ of 1.6 to 1.8 times the measured one, though two of LaLuO₃ had a third too little. So a rise in κ that comes from adding either may not be real.", "atoms_in_the_cell": {"La": 24, "N": 24, "O": 36, "Zr": 18}, "density_g_per_cm3": 6.006, "youngs_modulus_gpa": 90.304, "mean_coordination": 5.976, "mean_bond_length_angstrom": 2.359, "formation_energy_ev_per_atom": -2.812, "bulk_modulus_gpa": 89.587, "shear_modulus_gpa": 33.898, "failures": [], "structure_from_the_learned_potential": {"cubic_cell_side_angstrom": 11.792, "positions_angstrom": {"La": [[7.586, 10.548, 1.41], [7.301, 2.395, 4.012], [1.852, 9.386, 10.211], [0.393, 4.582, 1.26], [0.415, 8.575, 6.828], [4.437, 7.751, 3.431], [5.071, 0.146, 9.441], [3.348, 4.125, 3.546], [8.532, 0.656, 10.06], [3.626, 9.529, 6.831], [5.708, 1.965, 0.814], [9.44, 7.869, 4.047], [9.968, 6.911, 11.283], [2.071, 1.497, 0.619], [9.495, 2.238, 7.093], [4.589, 2.354, 6.351], [9.181, 9.5, 8.461], [10.213, 4.669, 4.255], [4.195, 5.899, 7.578], [3.776, 5.373, 0.243], [9.158, 5.737, 7.771], [10.91, 10.893, 0.683], [1.716, 10.46, 3.303], [6.335, 6.991, 10.11]], "N": [[8.011, 5.935, 3.427], [2.171, 8.253, 5.241], [5.336, 6.973, 5.452], [1.2, 10.691, 7.866], [6.885, 1.655, 7.706], [0.528, 0.379, 2.12], [5.533, 3.903, 4.791], [7.155, 10.232, 7.933], [5.5, 9.647, 2.232], [2.191, 2.255, 5.278], [1.237, 1.815, 7.949], [8.138, 7.218, 6.113], [2.541, 9.254, 1.067], [1.263, 3.693, 10.641], [11.154, 5.943, 9.413], [1.894, 7.771, 8.452], [0.285, 11.721, 4.973], [7.483, 3.397, 1.727], [5.799, 0.962, 5.047], [2.126, 4.593, 7.911], [10.578, 2.984, 2.605], [10.167, 4.343, 11.716], [5.935, 10.001, 5.3], [2.335, 6.359, 2.534]], "O": [[3.843, 6.105, 9.883], [6.606, 2.057, 10.498], [6.029, 11.384, 11.677], [9.033, 0.8, 0.595], [8.426, 4.125, 5.802], [0.323, 8.584, 3.03], [10.034, 9.56, 5.915], [6.578, 5.385, 8.327], [5.181, 8.036, 8.051], [3.745, 0.148, 1.873], [1.491, 6.496, 11.517], [11.188, 6.186, 2.588], [9.135, 10.319, 10.756], [6.043, 5.093, 11.429], [3.493, 1.511, 10.498], [8.556, 7.385, 9.408], [10.611, 1.766, 9.974], [3.261, 11.133, 4.897], [3.84, 0.121, 7.401], [6.62, 0.498, 2.565], [11.085, 2.696, 5.306], [8.663, 0.559, 5.404], [3.978, 10.106, 10.425], [7.81, 7.051, 0.451], [11.081, 6.861, 5.373], [11.547, 8.68, 0.032], [1.586, 2.965, 2.469], [8.715, 3.622, 8.984], [5.188, 5.921, 2.18], [3.879, 3.286, 1.287], [0.727, 11.512, 10.82], [10.048, 11.771, 8.155], [1.199, 4.888, 4.85], [10.991, 3.914, 7.619], [4.576, 3.343, 8.566], [9.514, 10.246, 3.034]], "Zr": [[0.966, 3.593, 6.494], [7.061, 5.488, 1.558], [0.14, 0.337, 8.953], [1.436, 6.033, 9.431], [6.526, 8.382, 6.515], [4.305, 10.362, 0.745], [2.54, 2.929, 9.202], [1.061, 6.84, 4.156], [0.356, 1.841, 3.642], [1.199, 7.8, 1.306], [10.141, 11.111, 4.762], [1.876, 0.443, 6.32], [9.313, 2.804, 1.053], [6.657, 3.356, 8.958], [6.954, 11.673, 6.422], [10.998, 3.812, 9.887], [6.896, 5.574, 5.103], [5.136, 11.273, 3.839]]}}, "structure_relaxed_by_dft": {"cubic_cell_side_angstrom": 11.764, "positions_angstrom": {"La": [[7.563, 10.484, 1.39], [7.28, 2.426, 4.024], [1.818, 9.361, 10.219], [0.404, 4.598, 1.246], [0.332, 8.46, 6.853], [4.41, 7.763, 3.401], [5.064, 0.125, 9.415], [3.339, 4.122, 3.547], [8.5, 0.631, 10.039], [3.535, 9.412, 6.917], [5.724, 1.954, 0.821], [9.395, 7.87, 4.013], [9.954, 6.926, 11.234], [2.092, 1.479, 0.633], [9.481, 2.233, 7.079], [4.563, 2.363, 6.368], [9.134, 9.473, 8.43], [10.16, 4.65, 4.228], [4.213, 5.854, 7.523], [3.774, 5.338, 0.236], [9.152, 5.735, 7.721], [10.869, 10.881, 0.706], [1.709, 10.422, 3.318], [6.305, 7.014, 10.052]], "N": [[7.959, 5.952, 3.435], [2.085, 8.214, 5.261], [5.283, 6.99, 5.459], [1.179, 10.608, 7.865], [6.895, 1.669, 7.693], [0.52, 0.373, 2.117], [5.49, 3.926, 4.825], [7.12, 10.231, 7.935], [5.492, 9.567, 2.165], [2.208, 2.223, 5.268], [1.251, 1.787, 7.94], [8.092, 7.226, 6.09], [2.55, 9.232, 1.121], [1.284, 3.674, 10.651], [11.16, 5.966, 9.357], [1.951, 7.753, 8.41], [0.292, 11.695, 4.975], [7.494, 3.421, 1.731], [5.766, 0.98, 5.048], [2.132, 4.551, 7.881], [10.567, 2.971, 2.576], [10.141, 4.358, 11.662], [6.056, 9.984, 5.195], [2.314, 6.343, 2.538]], "O": [[3.817, 6.047, 9.853], [6.634, 2.072, 10.493], [6.03, 11.365, 11.635], [9.001, 0.799, 0.591], [8.386, 4.126, 5.772], [0.291, 8.571, 3.017], [9.99, 9.529, 5.889], [6.55, 5.373, 8.268], [5.168, 7.999, 8.069], [3.748, 0.129, 1.907], [1.504, 6.519, 11.466], [11.115, 6.183, 2.561], [9.104, 10.264, 10.726], [6.044, 5.102, 11.396], [3.5, 1.486, 10.498], [8.519, 7.355, 9.377], [10.572, 1.78, 9.921], [3.287, 11.003, 4.898], [3.848, 0.082, 7.393], [6.627, 0.498, 2.57], [11.051, 2.688, 5.295], [8.641, 0.588, 5.383], [3.971, 10.04, 10.396], [7.821, 7.094, 0.477], [11.009, 6.808, 5.366], [11.537, 8.687, 0.011], [1.573, 2.975, 2.466], [8.708, 3.659, 8.959], [5.174, 5.951, 2.157], [3.884, 3.26, 1.316], [0.722, 11.493, 10.791], [10.014, 11.733, 8.11], [1.196, 4.866, 4.841], [10.967, 3.935, 7.584], [4.584, 3.307, 8.592], [9.498, 10.221, 3.015]], "Zr": [[0.962, 3.56, 6.464], [7.052, 5.518, 1.543], [0.137, 0.313, 8.921], [1.491, 6.03, 9.389], [6.497, 8.4, 6.487], [4.293, 10.334, 0.731], [2.54, 2.906, 9.199], [1.03, 6.818, 4.152], [0.349, 1.838, 3.607], [1.195, 7.793, 1.312], [10.117, 11.089, 4.754], [1.897, 0.402, 6.304], [9.299, 2.807, 1.02], [6.655, 3.372, 8.954], [6.94, 11.672, 6.409], [10.982, 3.819, 9.836], [6.856, 5.594, 5.105], [5.15, 11.265, 3.832]]}}, "run_times": ["melt and quench on the learned potential PET-MAD-S 1.6 (with VASP's single points, to correct its pressure), 6 runs (102 atoms): 4,625 to 8,087 s each on 4 vCPUs (AMD EPYC, Intel Xeon).", "r²SCAN+rVV10 relaxation in VASP, 6 runs (102 atoms): 1,019 to 2,460 s each on 16 vCPUs (AMD EPYC, Intel Xeon).", "r²SCAN response to a field in VASP, 4 runs (102 atoms): 2,271 to 6,468 s each on 16 vCPUs (AMD EPYC, Intel Xeon).", "r²SCAN+rVV10 force constants in VASP, 4 runs (102 atoms): 1,137 to 1,923 s each on 16 vCPUs (AMD EPYC, Intel Xeon).", "r²SCAN+rVV10 elastic constants in VASP, 6 runs (102 atoms): 1,908 to 3,944 s each on 16 vCPUs (AMD EPYC).", "HSE06 levels in VASP, 4 runs (102 atoms): 407 to 778 s each on 16 vCPUs (AMD EPYC, Intel Xeon).", "r²SCAN optical spectrum in VASP, 4 runs (102 atoms): 1,554 to 2,158 s each on 16 vCPUs (AMD EPYC).", "a step, with no result: 9,407 s on 16 vCPUs (AMD EPYC)."]}